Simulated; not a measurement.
{"formula": "Ag4CuPd3O8", "space_group": "C2/m", "property": "band gap", "method": {"name": "HSE06, without phonons or spin–orbit coupling", "program": "dft", "known_error": "In our tests HSE06 and r²SCAN disagreed on which magnets are half-metals, as on Co₂MnSi and Co₂FeSi, and we have no test of one spin's gap against measurement."}, "notes": ["HSE06 exaggerates a metal's splitting of the spins, and can make a half-metal of one that really has no such gap, or no moments.", "The calculation keeps the crystal's symmetry, so it could miss a gap that needs orbitals or charges to order, or atoms to pair.", "Spin–orbit coupling, which is left out, can open a gap in a partly filled 4d or 5d shell.", "The remaining notes are on the crystal's structure and ground state.", "r²SCAN binds monovalent Cu in oxides too weakly against divalent Cu and the metal, by about 0.1 eV for each Cu atom in our test against measurement. So it makes Cu₂O unstable against CuO and Cu, though the real one is stable.", "Without a U, r²SCAN can turn an insulating oxide or halide with moments into a metal.", "r²SCAN can give a metal moments that are too large, or that the real one lacks, and can choose the wrong order."], "caution": "Some of these results are doubtful; see the notes after them.", "values": {"band_gap_eV": 0.0, "gap_of_one_spin_eV": 1.37, "sizes_of_the_largest_moments_within_atomic_spheres_μB": {"Cu": 0.47, "Pd": 0.23, "O": 0.16, "Ag": 0.14}}, "structure": {"cell": {"a": 11.397, "b": 5.955, "c": 8.11, "beta": 130.62}, "sites": [["Ag", "2a", 0, 0, 0], ["Ag", "2b", 0, 0.5, 0], ["Ag", "4e", 0.25, 0.25, 0], ["Cu", "2c", 0, 0, 0.5], ["Pd", "2d", 0, 0.5, 0.5], ["Pd", "4f", 0.25, 0.25, 0.5], ["O", "4i", 0.1072, 0, 0.3162], ["O", "4i", 0.4293, 0, 0.1919], ["O", "8j", 0.146, 0.2352, 0.6232]], "relaxed_in": "r²SCAN", "starting_structure": "a calculated one from the Alexandria database"}, "ground_state": {"method": "r²SCAN", "program": "dft", "energy_above_hull_meV_per_atom": 71, "band_gap_eV": 0.0, "magnetic_order": "ferromagnetic", "kind_of_order_is_decided_in_this_method": false}, "notes_on_the_results": {"notes": ["It is a half-metal in HSE06: the majority spin has a gap of 1.37 eV, with the Fermi level about 0.3 eV above the gap's lower edge.", "In r²SCAN it isn't a half-metal.", "HSE06's run for the gap ends with other moments than the ground state's: the net moment per formula unit goes from 0.47 to 1.00 μB and the moment on one Cu goes from 0.03 to 0.47 μB.", "The remaining notes are on the crystal's structure and ground state.", "The magnetic order is undecided, since the lowest states are too close to rank with confidence."]}, "run_times": {"this_property": ["HSE06 single point with band energies (16 atoms, 75 k-points, bands at 11 k-points, spin-polarised): 98 s on 16 vCPUs (AMD EPYC).", "PBEsol+U single point (16 atoms, 16 k-points, spin-polarised): 10 s on 4 vCPUs (Intel Xeon).", "HSE06 single point (16 atoms, 75 k-points, spin-polarised): 61 s on 16 vCPUs (AMD EPYC).", "Together these used 43 vCPU-minutes."]}}